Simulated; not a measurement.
{"formula": "Ca2Pd5Au4", "space_group": "Fmmm", "property": "Mössbauer parameters", "of": {"nucleus": "197Au"}, "method": {"name": "r²SCAN", "program": "dft", "known_error": "Those of linear gold(I) were 11 to 38% too small, and those of square-planar gold(III) up to 1.9 mm/s off, most of all where the measured one is near zero."}, "notes": ["Spin–orbit coupling is left out, which can move the gradients at and beside Au. In our tests it moved some heavy elements' by next to nothing, and Bi's in Bi₂Se₃ by over half.", "The line was fitted to shifts from −1.47 to +2.45 mm/s, so one outside that range may be further off."], "structure": {"cell": {"a": 5.463, "b": 9.123, "c": 17.69}, "sites": [["Ca", "8i", 0, 0, 0.374], ["Pd", "4a", 0, 0, 0], ["Pd", "8e", 0.25, 0.25, 0], ["Pd", "8f", 0.25, 0.25, 0.25], ["Au", "16m", 0, 0.1629, 0.1282]], "relaxed_in": "r²SCAN", "starting_structure": "a calculated one from the Alexandria database"}, "values": {"sites": {"Au": {"isomer_shift_mm_per_s": null, "quadrupole_splitting_mm_per_s": -2.07, "Vzz_1e21_V_per_m2": -19.3, "asymmetry": 0.21, "Vzz_axis": "at 31° to its shortest bond (to Pd)"}}}, "ground_state": {"method": "r²SCAN", "program": "dft", "energy_above_hull_meV_per_atom": 96, "magnetic_order": "none"}, "notes_on_the_results": {"notes": ["The parameters are for atoms at rest. Velocities are for the γ ray of 77.3 keV. The splitting has the sign of eQVzz, for the ground level's tabulated quadrupole moment Q of +547 mb (Stone, IAEA, INDC(NDS)-0833, 2021).", "At Au the isomer shift comes out as +3.30 mm/s.", "By Löwdin's projections in the DFT code, Au's d orbitals hold 9.71 electrons, and dxy + dx²−y² − (dxz + dyz)/2 − dz² is +0.05, with z along the axis of Vzz. These counts move charge from anions to cations, so they compare only between sites with like neighbours, and to about 0.03 electron. A positive imbalance makes Vzz more positive, but uneven p orbitals, which aren't counted, often outweigh it.", "The isomer shift is against a source in Pt, from the density at the nucleus by a straight line that is fitted to the measured shifts of 12 sites. It misses those by nearly a fifth of their range, so the shift isn't given as a value."]}, "run_times": {"this_property": ["r²SCAN single point with electric field gradients (11 atoms, 864 k-points): 92 s on 4 vCPUs (Intel Xeon).", "r²SCAN single point with electric field gradients on a coarser k-mesh as a check (11 atoms, 384 k-points): 68 s on 4 vCPUs (Intel Xeon).", "r²SCAN single point (11 atoms, 384 k-points): 85 s on 4 vCPUs (Intel Xeon).", "Together these used 16 vCPU-minutes."]}}